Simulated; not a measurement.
{"formula": "Pt3CrTe8", "space_group": "C2/m", "property": "relaxed structure and formation energy", "method": {"name": "r²SCAN+rVV10", "program": "our DFT code", "known_error": "On layered crystals in our tests, it missed measured formation enthalpies by 0.08 eV per atom and volumes by 1.9% on average. Its competing phases and elements may have used any of our builds. Put on one zero, their energies agreed within 0.13 meV per atom in nine of ten, but about one magnetic run in fifty ended in another state."}, "notes": ["A learned potential took the relaxation's first steps, and DFT finished it. No distortion of lower symmetry was looked for, except any that an order of spins or orbitals brings, so the crystal may be unstable against one.", "The values with spin–orbit coupling rest on a further run, with no atom moved and the spins started along c. All the others leave it out. In our tests on six compounds, our DFT code and VASP differed by 0.01 eV per atom on average in the coupling's effect on the formation energy.", "The hull is built from a list of measured and predicted phases of these elements, in the same method. Most of those were relaxed by a learned potential and then loosely by DFT, which in a few left the potential's cell as it was.", "In our tests the cohesive energies of 22 transition metals missed by 0.4 eV per atom on average, and a compound carries its elements' errors in proportion.", "The states at the Fermi level are averaged over about 0.1 eV.", "A label such as Pt1 counts that element's sites, in the structure's order.", "The formation energy is relative to fcc Pt, antiferromagnetic bcc Cr and trigonal Te.", "Our list of phases has no other structure of this formula, so none was compared.", "r²SCAN+rVV10 can give a metal moments that are too large, or that the real one lacks, and can choose the wrong order."], "structure": {"cell": {"a": 10.961, "b": 8.033, "c": 8.848, "beta": 128.17}, "sites": [["Pt", "2a", 0, 0, 0], ["Pt", "4f", 0.25, 0.25, 0.5], ["Cr", "2b", 0, 0.5, 0], ["Te", "4i", 0.2069, 0, 0.6664], ["Te", "4i", 0.2899, 0, 0.3335], ["Te", "8j", 0.0443, 0.2488, 0.8322]], "relaxed_in": "r²SCAN+rVV10", "before_relaxation": {"source": "a calculated one from the Alexandria database", "space_group": "C2/m", "cell": {"a": 10.984, "b": 8.127, "c": 8.918, "beta": 127.92}, "sites": [["Pt", "2a", 0, 0, 0], ["Pt", "4f", 0.25, 0.25, 0.5], ["Cr", "2b", 0, 0.5, 0], ["Te", "4i", 0.2077, 0, 0.6671], ["Te", "4i", 0.2893, 0, 0.3332], ["Te", "8j", 0.0441, 0.2505, 0.8335]]}}, "values": {"formation_energy_eV_per_atom": -0.414, "energy_above_hull_meV_per_atom": 2, "cohesive_energy_eV_per_atom": 3.93, "band_gap_eV": 0.0, "states_at_fermi_level_per_eV_per_atom": 0.18, "unenhanced_sommerfeld_coefficient_mJ_per_K2_per_mol_of_atoms": 0.42, "density_g_per_cm3": 8.99, "volume_Å3_per_atom": 25.52, "magnetic_order": "antiferromagnetic", "kind_of_order_is_decided_in_this_method": true, "net_moment_μB_per_formula_unit": 0.0, "formation_energy_with_spin_orbit_eV_per_atom": -0.396, "band_gap_with_spin_orbit_eV": 0.0, "states_at_fermi_level_with_spin_orbit_per_eV_per_atom": 0.2, "dimensions_of_bonding": 2, "is_polar": false, "nearest_neighbours_Å": {"Pt–Te": 2.68, "Cr–Te": 2.7}, "neighbours": {"Pt1": "6 Te (2 at 2.69 and 4 at 2.71 Å) [PtTe₆ octahedron, angles 84 to 96°]", "Pt2": "6 Te (2 at 2.68, 2 at 2.70 and 2 at 2.71 Å) [PtTe₆ octahedron, angles 83 to 97°]", "Cr": "6 Te (2 at 2.70 and 4 at 2.72 Å) [CrTe₆ octahedron, angles 84 to 96°]", "Te1": "2 Pt at 2.70 Å and 1 Cr at 2.70 Å", "Te2": "3 Pt (2 at 2.68 and 1 at 2.69 Å)", "Te3": "2 Pt at 2.71 Å and 1 Cr at 2.72 Å"}, "lowest_mixture_of_other_formulas": [{"formula": "PtTe2", "space_group": "P-3m1", "share_of_atoms": 0.75, "formation_energy_eV_per_atom": -0.427, "structure_is_from": "the Materials Project"}, {"formula": "Cr5Te8", "space_group": "C2/m", "share_of_atoms": 0.217, "formation_energy_eV_per_atom": -0.442, "structure_is_from": "the Materials Project"}, {"formula": "Te", "share_of_atoms": 0.033}], "energy_above_that_mixture_meV_per_atom": 2}, "notes_on_the_results": {"notes": ["Through its 6 Te, each Pt shares edges with 4 Pt and 2 Cr. Through its 6 Te, Cr shares edges with 6 Pt.", "The strongest bonds, judged by their lengths, form layers, and the shortest contact between those is Te–Te at 3.54 Å.", "The relaxed crystal is itself among the listed phases, one from Alexandria."]}, "run_times": {"relaxation_and_ground_state": ["The learned potential PET-OMat, first guess at the structure, which DFT may not use (12 atoms): 8 s on 4 vCPUs (AMD EPYC).", "Our DFT code, r²SCAN+rVV10 single point, 3 runs (12 atoms, spin-polarised): from 21 s to 40 s (both of those: 128 k-points, light settings) on 4 vCPUs, summing to 88 s.", "Our DFT code, r²SCAN+rVV10 single point, 3 runs (24 atoms, spin-polarised, light settings): from 25 s (64 k-points) to 65 s (60 k-points) on 16 vCPUs, summing to 2.2 min.", "Our DFT code, r²SCAN+rVV10 single point, 2 runs (spin-polarised, light settings): 3 s (12 atoms, 120 k-points) and 3 s (24 atoms, 64 k-points) on one H100 GPU.", "Our DFT code, r²SCAN+rVV10 relaxation, 2 runs (12 atoms, spin-polarised): 5 s (144 k-points, 6 steps) and 6 s (288 k-points, 5 steps) on one H100 GPU.", "Our DFT code, r²SCAN+rVV10 relaxation (24 atoms, 144 k-points, spin-polarised, 4 steps): 1.9 min on 16 vCPUs (AMD EPYC).", "Our DFT code, r²SCAN+rVV10 single point with band energies (24 atoms, 144 k-points, bands at 136 k-points, spin-polarised): 7 s on one H100 GPU.", "Our DFT code, r²SCAN+rVV10 single point with density of states (24 atoms, 36 k-points, 288-point k-mesh for the density of states, spin-polarised): 48 s on 16 vCPUs (AMD EPYC).", "Our DFT code, r²SCAN+rVV10+SOC single point with density of states (24 atoms, 36 k-points, 288-point k-mesh for the density of states): 10 s on one H100 GPU.", "Together these used 84 vCPU-minutes and 34 s of an H100."]}}